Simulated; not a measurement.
{"formula": "BaCaCoO4", "space_group": "P2_1/m", "property": "magnetic ordering temperature, exchange couplings and magnons", "method": {"name": "r²SCAN+U (U = 2.3 eV on Co) fit to collinear orders' energies, with a classical Monte Carlo", "program": "The DFT code and UppASD 6.0.2", "known_error": "On oxides and fluorides with a U it was mostly too low, and came within a quarter of the measured ordering temperature for 7 of 9 in our first test but only 1 of 11 in a second, where it gave 0.1 to 2 times the measured one, and it was far too high for a ferromagnetic iodide."}, "notes": ["These values belong to the calculated collinear order, which may well not be the real one, and another order would have others.", "The couplings are from the energies of collinear orders, with the relaxed crystal held. 21 runs were made, in cells of up to 28 atoms. The k-meshes have 24 to 48 points.", "The model leaves out anisotropy, which can hold a collinear order against a small gain.", "The Curie–Weiss temperature is much rougher than an ordering temperature, and can have the wrong sign where couplings compete.", "A coupling's neighbours are the number of such pairs that an atom of its first site has, on average.", "With the same couplings, quantum spins S would have mean-field and Curie–Weiss temperatures (S + 1)/S times as large as these classical ones.", "With a U the couplings and magnons may still be too strong. Classical spins order too low, which can hide that in the temperature.", "The remaining notes are on the crystal's structure and ground state.", "In our tests on oxides, the gap in r²SCAN with a U missed measured ones by 0.5 eV on average, and was about as often too wide as too narrow.", "r²SCAN+U can choose the wrong magnetic order, or give one to a crystal that really has none."], "caution": "Some of these results are doubtful; see the notes after them.", "values": {"neel_temperature_K": null, "mean_field_temperature_K": null, "curie_weiss_temperature_K": -32, "model_keeps_the_order": false, "magnon_bandwidth_meV": null, "mean_spins_with_what_they_induce_μB": {"Co": 5.0}, "chief_couplings": [{"pair": "Co–Co", "distance_Å": 4.28, "neighbours": 2, "spins": "half opposed", "J_meV": 2.86}, {"pair": "Co–Co", "distance_Å": 5.19, "neighbours": 2, "spins": "half opposed", "J_meV": -0.5}, {"pair": "Co–Co", "distance_Å": 5.45, "neighbours": 2, "spins": "half opposed", "J_meV": -0.22}, {"pair": "Co–Co", "distance_Å": 5.67, "neighbours": 2, "spins": "opposed", "J_meV": -0.96}, {"pair": "Co–Co", "distance_Å": 5.77, "neighbours": 2, "spins": "opposed", "J_meV": -4.38}, {"pair": "Co–Co", "distance_Å": 6.81, "neighbours": 2, "spins": "half opposed", "J_meV": -0.67}, {"pair": "Co–Co", "distance_Å": 7.16, "neighbours": 2, "spins": "parallel", "J_meV": -0.12}, {"pair": "Co–Co", "distance_Å": 7.62, "neighbours": 2, "spins": "opposed", "J_meV": -0.17}]}, "structure": {"cell": {"a": 5.673, "b": 5.771, "c": 7.158, "beta": 108.22}, "sites": [["Ba", "2e", 0.2196, 0.25, 0.4317], ["Ca", "2e", 0.3014, 0.25, 0.9589], ["Co", "2e", 0.7483, 0.25, 0.8246], ["O", "2e", 0.9388, 0.25, 0.6661], ["O", "2e", 0.9458, 0.25, 0.0687], ["O", "4f", 0.4675, 0.5115, 0.219]], "relaxed_in": "r²SCAN+U (U = 2.3 eV on Co)", "starting_structure": "a calculated one from the Alexandria database"}, "ground_state": {"method": "r²SCAN+U", "program": "dft", "energy_above_hull_meV_per_atom": 99, "magnetic_order": "antiferromagnetic"}, "notes_on_the_results": {"notes": ["They are fitted to E = −Σ J e·e over pairs of unit vectors, so a positive J favours parallel spins. There are 9 couplings, out to 8.1 Å, which take in those of longer bonds. Of the couplings, 1 is too small to tell from none, and taken as none. The fit misses the energies by 0.02 meV per spin, where those energies span 14 meV per spin.", "All of one atom's couplings add up to: Co +10.8 meV. In such a sum each counts as positive where it favours this order. In the model, parallel spins lie 9.6 meV per spin above this order, with the structure held.", "Cooled in UppASD, the model ends in a spiral or canted state, 0.32 meV per spin below this order. That gain is 5.6% of the cooled state's energy. In that state the Co–Co pairs at 4.28 Å that are opposed in this order have a mean cosine of +0.31, and the Co–Co pairs at 4.28 Å that are parallel in this order have a mean cosine of +0.11.", "In a classical Monte Carlo (UppASD) the cooled state orders at 18 K, against 44 K in mean field. Since that state isn't the collinear order that was calculated, neither of its temperatures is given as a value. In one direction the order has next to no stiffness, so the Monte Carlo's figure depends much on the shape of the sample that was simulated, and isn't given as a value."]}, "run_times": {"this_property": ["r²SCAN+U single point, 19 runs (28 atoms, 24 k-points, spin-polarised): 7 to 22 s each on 16 vCPUs (AMD EPYC), summing to 4.0 min.", "r²SCAN+U single point, 2 runs (14 atoms, 48 k-points, spin-polarised): 21 to 29 s each on 4 vCPUs (AMD EPYC).", "UppASD, classical Heisenberg Monte Carlo temperature scan with the model's ground state (4 spins and 32 couplings per cell, supercells of some thousands of spins): 45 s on 16 vCPUs (AMD EPYC).", "Together these used 79 vCPU-minutes."]}}